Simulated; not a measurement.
{"formula": "Ag2SnTeS2", "space_group": "Imm2", "property": "point defect", "of": {"defect": "Ag vacancy"}, "method": {"name": "DD-RSH-CAM supercell at one k-point, with the atoms held where r²SCAN+rVV10 left them after a search in PBEsol, and corrected for its size", "program": "VASP 6.6.1, with our DFT code for the band gap and the permittivities, our DFT code for the step to the valence-band top, and pydefect 0.10.1 for the correction", "known_error": "This sort of defect wasn't checked systematically, but donors' levels deeper than 0.1 eV were 0.4 eV from measured ones on average, and anion vacancies' 0.2 eV. Any check of this hybrid's levels against measurement, here or in the notes, used r²SCAN's step from the supercell's highest filled level to the valence-band top. None was repeated with the hybrid's own step, which is used here. That step is calculated in our DFT code, and is taken to be the same in VASP."}, "notes": ["Those differ slightly, which adds to the error of any difference between the runs, and can by itself fail a check.", "A shallow level's depth isn't the hybrid's own, since the model takes its mass and permittivity from the study in r²SCAN.", "The remaining notes are on the crystal's structure and ground state.", "r²SCAN+rVV10 puts Cu's and Ag's filled d levels too high, so such a compound's gap is typically 0.6 to 1.1 eV too narrow, and can close."], "caution": "Some of these results are doubtful; see the notes after them.", "values": {"host_band_gap_eV": 1.23, "stable_charges": [0, -1], "transition_levels": [{"charges": "0/-1", "above_valence_band_eV": 0.04, "below_conduction_band_eV": 1.19, "kind": "shallow acceptor"}]}, "structure": {"cell": {"a": 4.295, "b": 12.346, "c": 6.053}, "sites": [["Ag", "4d", 0, 0.3155, 0], ["Sn", "2a", 0, 0, 0.0825], ["Te", "2b", 0, 0.5, 0.284], ["S", "4d", 0, 0.1661, 0.286]], "relaxed_in": "r²SCAN+rVV10", "starting_structure": "a calculated one, made by putting other elements into a structure from the Materials Project or the Crystallography Open Database and relaxing it with the learned potential PET-OMat"}, "ground_state": {"method": "r²SCAN+rVV10", "program": "our DFT code", "energy_above_hull_meV_per_atom": 67, "magnetic_order": "none"}, "notes_on_the_results": {"notes": ["Charges from +1 to −1 were calculated, in a supercell of 48 atoms whose images lie 10.5 Å apart. There, at one mean-value k-point, away from Γ, VASP relaxed six defect structures with PBEsol, and then, with r²SCAN+rVV10, the best at each charge that the defect held. A relaxation stops, often at its first step in the second functional, once it is predicted to gain under 4 meV more in the first or 8 meV in the second, and that gain is counted. One that runs out of steps may have up to 50 meV left. The size correction (after Kumagai and Oba) uses a static permittivity of 10.4 to 12.3 by axis, from our DFT code's perturbation theory with r²SCAN. That functional gives this crystal a direct gap of only 0.37 eV, so the permittivity is a rough one, from a coarse k-mesh that avoids the points of high symmetry.", "VASP then ran DD-RSH-CAM on two of the defect's structures and on the perfect cell, with the atoms held. Those are the states that were stable in r²SCAN or might become so, and the hybrid hasn't tested any other charge. The valence-band top is the perfect cell's highest level, moved by DD-RSH-CAM's own step from its k-point to the true top, and the gap of 1.2 eV is DD-RSH-CAM's by our DFT code. These values leave out spin–orbit coupling, which hardly changes the ground state's gap. The step from the perfect cell's highest filled level to the valence-band top is 0.33 eV, by two DD-RSH-CAM runs in our DFT code on r²SCAN+rVV10's structures: the perfect supercell at its one k-point, and the crystal's own cell on a k-mesh. Having only one k-point shifts that level, usually downwards through the exact exchange, and counting the step from it cancels that error. DD-RSH-CAM's share of exact exchange falls from 100% at short range to 11% at long range, which is the inverse of the crystal's electronic permittivity, and is half way between at 0.4 Å.", "As the Fermi level rises through the gap, the defect's charge goes from 0 to −1. (0/−1) is shallow: no deeper state of its hole was found, and a hydrogen-like model with a calculated band mass of 0.33 free-electron masses binds it by roughly 0.036 eV. No positive state was found to be stable in the gap.", "Counting from the valence-band top, the study from r²SCAN+rVV10's energies, in HSE06's gap of 0.9 eV, has (0/−1) shallow, about 0.036 eV from the valence-band top by a hydrogen-like model.", "At a charge of −1, its 3 nearest S (at first 2.52 Å away) move by up to 0.2 Å inwards, and its nearest Te (at first 2.85 Å away) moves about 0.35 Å inwards."]}, "run_times": {"this_property": ["Our DFT code, r²SCAN DFPT permittivity and Born charges with their ground state (6 atoms, 243 k-points, further k-points of its own for the field's response): 52 s on 16 vCPUs (AMD EPYC).", "Our DFT code, RPA@r²SCAN dielectric matrix at one q-point with its ground state (6 atoms, 9 k-points, 669 empty bands, 150 eV screening cutoff): 21 s on 16 vCPUs (AMD EPYC).", "Our DFT code, DD-RSH-CAM single point (6 atoms, 135 k-points): 72 s on 16 vCPUs (AMD EPYC).", "Our DFT code, DD-RSH-CAM's screened stand-in single point with band energies (6 atoms, 135 k-points, bands at 4 k-points): 1.7 min on 16 vCPUs (AMD EPYC).", "Our DFT code, r²SCAN single point, 2 runs (6 atoms): 9 s (72 k-points) and 19 s (243 k-points) on 4 vCPUs.", "Our DFT code, r²SCAN single point with band energies, 5 runs (6 atoms, 135 k-points): from 8 s (bands at 8 k-points) to 14 s (bands at 5 k-points) on 4 vCPUs, summing to 51 s.", "Our DFT code, HSE06 single point with band energies (6 atoms, 135 k-points, bands at 4 k-points): 50 s on 16 vCPUs (AMD EPYC).", "Our DFT code, HSE06 single point (6 atoms, 135 k-points): 38 s on 16 vCPUs (AMD EPYC).", "Our DFT code, r²SCAN DFPT permittivity and Born charges with their ground state (6 atoms, 48 k-points): 2.9 min on 4 vCPUs (Intel Xeon 6975P-C).", "Our DFT code, r²SCAN DFPT Γ-point phonons with their ground state (6 atoms, 48 k-points): 12 min on 4 vCPUs (Intel Xeon Platinum 8488C).", "pydefect, finite-size charge corrections, 6 runs: 2 to 3 s each on 4 vCPUs, summing to 14 s.", "Our DFT code, DD-RSH-CAM single point of the perfect supercell for the step to the valence-band top (48 atoms, 1 k-point): 25 s on 16 vCPUs (Intel Xeon).", "Our DFT code, DD-RSH-CAM single point with band edges for the step to the valence-band top (6 atoms, 120 k-points): 23 s on 16 vCPUs (Intel Xeon).", "Its runs, timed or not, include those on the perfect crystal, and the semilocal search for the defect's structures."]}}